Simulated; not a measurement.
{"formula": "Ag2MgCl5", "space_group": "C2/m", "property": "electric field gradients and quadrupole couplings", "method": {"name": "r²SCAN+rVV10", "program": "dft", "known_error": "In our tests on 74 crystals, 83 quadrupole couplings of various elements lay typically 10% from the measured ones, and within 25% four times in five, though small ones can be far off."}, "notes": ["The gradients are for atoms at rest. Vzz is the tensor's principal value of largest size. A coupling is the size of eQVzz/h, for the isotope's tabulated quadrupole moment Q (Stone, IAEA, INDC(NDS)-0833, 2021). A site's number counts its element's sites in the structure's order."], "caution": "Some of these results are doubtful; see the notes after them.", "values": {"sites": {"Ag": {"Vzz_1e21_V_per_m2": -4.48, "asymmetry": 0.57}, "Mg": {"Vzz_1e21_V_per_m2": 0.69, "asymmetry": 0.69, "isotope": "25Mg", "quadrupole_coupling_size_MHz": 3.3, "highest_NQR_line_MHz": 0.919}, "Cl1": {"Vzz_1e21_V_per_m2": 6.45, "asymmetry": 0.14, "Vzz_axis": "along c (towards a neighbouring Mg)", "isotope": "35Cl", "quadrupole_coupling_size_MHz": 12.7, "highest_NQR_line_MHz": 6.39}, "Cl2": {"Vzz_1e21_V_per_m2": 17.4, "asymmetry": 0.45, "Vzz_axis": "towards a neighbouring Ag", "isotope": "35Cl", "quadrupole_coupling_size_MHz": 34.3, "highest_NQR_line_MHz": 17.7}, "Cl3": {"Vzz_1e21_V_per_m2": 13.2, "asymmetry": 0.06, "Vzz_axis": "along b", "isotope": "35Cl", "quadrupole_coupling_size_MHz": 26.0, "highest_NQR_line_MHz": 13.0}}}, "structure": {"cell": {"a": 9.634, "b": 8.669, "c": 5.042, "beta": 118.18}, "sites": [["Ag", "4e", 0.25, 0.25, 0], ["Mg", "2c", 0, 0, 0.5], ["Cl", "2a", 0, 0, 0], ["Cl", "4h", 0, 0.2829, 0.5], ["Cl", "4i", 0.2913, 0, 0.797]], "relaxed_in": "r²SCAN+rVV10", "starting_structure": "a calculated one from the Alexandria database"}, "ground_state": {"method": "r²SCAN+rVV10", "program": "dft", "energy_above_hull_meV_per_atom": 70, "magnetic_order": "none"}, "notes_on_the_results": {"notes": ["By Löwdin's projections, Cl1's p orbital along the axis of Vzz holds 1.88 electrons, and the two across it 1.94 each on average; Cl2's p orbital along the axis of Vzz holds 1.70 electrons, and the two across it 1.94 each on average; Cl3's p orbital along the axis of Vzz holds 1.72 electrons, and the two across it 1.91 each on average. These counts move charge from anions to cations, so they compare only between sites with like neighbours, and to about 0.03 electron. In our tests such counts followed large changes of a gradient, but not always those of about 10%.", "At Ag and Mg, a coarser mesh of k-points may change the gradient by up to a quarter, or by 0.04 × 10²¹ V/m² where it is small.", "The remaining notes are on the crystal's structure and ground state.", "The crystal's relaxation began in space group Cm with 8 atoms in the primitive cell, and ended within 0.03 Å of the higher symmetry of space group C2/m.", "By the formula's charges, there are holes on its Ag or its anions, which r²SCAN+rVV10 may spread too far. So the real crystal may have moments or a gap, as most other salts with such holes do in our calculations."]}, "run_times": {"this_property": ["r²SCAN+rVV10 single point with electric field gradients, 2 runs (8 atoms): 32 s (1,152 k-points) and 74 s (2,176 k-points) on 16 vCPUs (Intel Xeon).", "r²SCAN+rVV10 single point (8 atoms, 500 k-points): 37 s on 16 vCPUs (Intel Xeon).", "Together these used 38 vCPU-minutes."]}}